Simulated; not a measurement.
{"material": "amorphous Hf₂Si₂O₅N₂", "defect": "Cl in place of O", "method": "These results are calculated by density functional theory, in the hybrid HSE06 unless a key names another functional. The film is modelled by 6 periodic cells, with no surface, which were chosen from 12 for a low energy, a wide gap and few dangling bonds. First the learned potential PET-MAD-S 1.6 quenched them from the melt at about 70 K/ps, with springs to keep hot anions from pairing. r²SCAN then aged each by keeping whichever of over 100 local disturbances lowered it, and r²SCAN+rVV10 relaxed it to zero stress. Plain r²SCAN then relaxed its atoms once more. Each site is a random O atom of a cell. The film only relaxes about the defect, and isn't melted or annealed with it, so an impurity that was there during growth may be bonded otherwise. Our plane-wave PAW DFT code relaxed each charge at fixed volume and spin, first in r²SCAN (500 eV) from distorted starts and from the neighbouring charges' structures, and then in HSE06 (450 eV) from the best of those, at Γ. Spin–orbit coupling and zero-point motion are left out. Charged cells have Kumagai and Oba's correction, and vertical levels that of Gake et al., both in our own code, with the film's dielectric constants from perturbation theory in r²SCAN, at Γ in one to three of its cells.", "known_error": "In our tests, mostly on vacancies, H and main-group guests in oxides and nitrides, a site's thermodynamic level in HSE06 moved by 0.05 eV in VASP at the same structures (root mean square), by 0.2 in a cell four times as large, and by 0.2 with 60% more starts, which moved a mean of six sites by 0.1. Most hardly moved, and a few by 1 eV or more. Those starts moved HSE06's vertical levels by 0.4 eV, and formation energies in both HSE06 and r²SCAN by 0.2, apart from two sites in Si₃N₄. Where we compared them, HSE06's gaps of such cells lay from about 1.5 eV under measured ones (SiO₂ and AlN) to about 1 over (Nb₂O₅), so whether a level near an edge is in a real film's gap isn't settled.", "check_against_measurements": "We found no measured level of an identified defect in an amorphous nitride. In HSE06, eleven vertical levels in amorphous oxides were 0.9 eV from measured absorption, photoemission and detrapping energies (root mean square), which misses our bar of 0.6, though an absorption also has the attraction that these leave out. The error in a change was 1.2 eV, against 2.1 for predicting none. HSE06's thermodynamic levels in two silicate glasses failed against redox potentials in melts: under 80% of pairs were in order, and changes were worse than predicting none. A melt compensates each charge and these cells don't, and the errors follow the defect's charge, by about 1 eV for each unit.", "definitions": "A level is the Fermi level at which two relaxed charges are equal in energy, whatever barrier lies between them. A vertical level keeps the atoms of its first charge, and has no attraction between electron and hole. Each method's edges are its own highest filled and lowest empty levels of the same cell with nothing added. They can be tail states, and they and the film's own traps can lie on the miscoordinated atoms that a fast quench leaves. U is the level at which a charge gains an electron less that at which it loses one. It is given only at sites where every carrier is on or beside the defect, so its mean needn't be the difference of the mean levels. A carrier counts as spread if under about half of it lies in a sphere of 15 atoms' volume. So small a cell can't hold a shallow, hydrogen-like state. A state with no unpaired electron is spin-restricted. Each method has its own state of each charge, which is the lowest that it found, except that one with a spread carrier has to be 0.7 eV lower to count, and one with a carrier trapped elsewhere 0.5 eV. Charges that weren't tried can be lower, as the film itself can trap further carriers. A bond is any contact within 0.45 Å of the covalent radii's sum that no third atom bridges at over 80°. Formation energies have the Fermi level at the method's own valence edge, and exchange atoms with Cl₂ molecules and O₂ molecules. They leave out what the glass itself gained, where undoing the defect shows a gain. An atom's spin or share is that in its Voronoi cell.", "charges_tried": ["+1", "0", "−1"], "site": "6 of 6", "place_angstrom": [3.11, 8.83, 5.13], "bonds_of_the_O_that_was_there_in_r2scan": "Si at 1.61, Si at 1.61 Å", "the_host_cells_atoms_by_number_of_bonds_in_r2scan": {"Hf": {"5": 5, "6": 11, "7": 4}, "N": {"3": 12, "4": 8}, "O": {"2": 18, "3": 31, "4": 1}, "Si": {"4": 18, "5": 2}}, "structure_before_relaxing_made_from_the_r2scan_host": {"lattice_angstrom": [[11.024, -0.077, -0.093], [-0.079, 11.324, 0.432], [-0.09, 0.417, 10.899]], "positions_angstrom": {"Hf1": [6.09, 1.53, 8.98], "Hf2": [8.43, 10.49, 3.09], "Hf3": [1.58, 3.59, 2.9], "Hf4": [5.06, 10.51, 1.46], "Hf5": [4.3, 9.34, 9.01], "Hf6": [10.62, 0.95, 1.78], "Hf7": [9.83, 2.17, 5.11], "Hf8": [8.04, 10.81, 10.85], "Hf9": [10.64, 4.67, 10.72], "Hf10": [9.04, 4.27, 2.69], "Hf11": [8.97, 3.08, 8.25], "Hf12": [4.2, 6.08, 1.06], "Hf13": [1.22, 7.35, 8.74], "Hf14": [5.39, 2.86, 1.69], "Hf15": [4.66, 0.62, 5.71], "Hf16": [7.58, 7.58, 1.77], "Hf17": [5.88, 6.02, 4.32], "Hf18": [6.83, 9.03, 6.54], "Hf19": [0.62, 0.16, 7.28], "Hf20": [3.32, 4.26, 9.53], "N21": [4.47, 4.18, 0.36], "N22": [9.35, 8.42, 0.52], "N23": [6.38, 4.64, 5.89], "N24": [2.34, 3.89, 4.8], "N25": [6.11, 8.58, 8.34], "N26": [2.77, 8.55, 7.94], "N27": [10.35, 4.59, 8.78], "N28": [3.22, 1.87, 6.71], "N29": [10.28, 10.21, 2.36], "N30": [0.1, 7.03, 10.56], "N31": [4.55, 11.36, 8.29], "N32": [3.53, 11.46, 4.35], "N33": [8.59, 0.63, 0.89], "N34": [2.95, 11.33, 1.57], "N35": [6.99, 7.4, 5.27], "N36": [7.08, 9.57, 1.71], "N37": [0.62, 6.29, 7.1], "N38": [1.99, 0.59, 9.16], "N39": [8.11, 6.02, 3.23], "N40": [8.09, 1.12, 8.86], "O41": [8.86, 3.36, 10.31], "O42": [8.59, 8.53, 3.56], "O43": [5.82, 3.94, 3.45], "O44": [9.76, 11.42, 6.86], "O45": [5.31, 10.02, 5.45], "O46": [4.89, 7.45, 10.23], "O47": [0.99, 9.53, 0.45], "O48": [0.25, 1.16, 10.98], "O49": [2.34, 5.95, 9.48], "O50": [0.98, 5.07, 1.56], "O51": [7.14, -0.26, 6.49], "O52": [7.63, 3.17, 1.69], "O53": [4.08, 6.22, 5.09], "O54": [8.42, 1.95, 6.56], "O55": [4.57, 9.25, 2.95], "O56": [1.57, 3.82, 7.44], "O57": [10.68, 3.61, 3.78], "O58": [8.69, 10.21, 8.87], "O59": [9.91, 6.76, 5.06], "O60": [10.83, 1.75, 8.39], "O61": [9.41, 0.84, 3.57], "O62": [9.27, 7.57, 8.9], "O63": [6.63, 5.94, 8.47], "O64": [1.45, 6.4, 4.51], "O65": [0.75, 8.58, 5.9], "O66": [4.48, 4.62, 7.97], "O67": [5.93, 1.95, 5.16], "O68": [1.47, 3.31, 10.19], "O69": [11.08, 9.4, 8.26], "O70": [7.42, 7.37, 10.6], "O71": [0.76, 1.85, 5.85], "O72": [6.83, 3.38, 8.17], "O73": [10.47, 2.99, 1.45], "O74": [3.44, 2.48, 2.37], "O75": [6.36, 2.54, 10.73], "O76": [8.83, 8.86, 6.69], "O77": [1.34, 1.47, 2.88], "O78": [6.04, 11.15, 10.55], "O79": [9.16, 5.91, 11.56], "O80": [8.17, 3.26, 4.29], "O81": [3.55, 10.05, 10.79], "O82": [10.08, 3.82, 6.45], "O83": [5.72, 6.71, 2.21], "O84": [4.07, 2.23, 9.29], "O85": [0.35, 7.68, 2.18], "O86": [5.6, 0.86, 1.91], "O87": [3.16, 5.25, 2.84], "O88": [2.58, 7.16, 0.89], "O89": [2.0, 10.73, 6.64], "Si90": [8.4, 0.37, 7.3], "Si91": [9.38, 7.33, 10.55], "Si92": [3.4, 1.16, 8.24], "Si93": [4.08, 9.84, 4.34], "Si94": [0.16, 4.71, 7.44], "Si95": [0.42, 7.02, 5.6], "Si96": [2.19, 9.13, 6.43], "Si97": [6.04, 4.7, 7.55], "Si98": [2.03, 2.91, 6.14], "Si99": [2.28, 10.51, 0.27], "Si100": [2.82, 5.51, 4.44], "Si101": [0.88, 1.87, 9.71], "Si102": [1.08, 6.67, 1.13], "Si103": [9.5, 8.98, 8.13], "Si104": [6.31, 7.25, 9.37], "Si105": [10.78, 8.97, 1.37], "Si106": [2.92, 0.9, 2.57], "Si107": [7.98, 2.14, 0.44], "Si108": [8.48, 7.16, 4.46], "Si109": [6.6, 3.36, 4.82], "Cl110": [3.11, 8.83, 5.13]}}, "gap_in_hse06_ev": 4.27, "gap_in_r2scan_ev": 3.34, "levels": [{"charges": "+1/0", "above_valence_edge_in_hse06_ev": 3.65, "below_conduction_edge_in_hse06_ev": 0.63, "above_valence_edge_in_r2scan_ev": 2.87, "notes_on_hse06": ["Here the spin changes on the atoms beside the Cl, and hardly on the Cl itself."]}, {"charges": "0/−1", "above_valence_edge_in_hse06_ev": 2.92, "below_conduction_edge_in_hse06_ev": 1.35, "above_valence_edge_in_r2scan_ev": 2.3, "notes_on_hse06": ["Here the spin changes on the atoms beside the Cl, and hardly on the Cl itself."]}, {"charges": "+1/−1", "above_valence_edge_in_hse06_ev": 3.28, "below_conduction_edge_in_hse06_ev": 0.99, "above_valence_edge_in_r2scan_ev": 2.58}], "vertical_levels": [{"from_charge": "0", "to_charge": "+1", "above_valence_edge_in_hse06_ev": 1.72, "below_conduction_edge_in_hse06_ev": 2.55}, {"from_charge": "0", "to_charge": "−1", "above_valence_edge_in_hse06_ev": 4.52, "below_conduction_edge_in_hse06_ev": -0.25, "notes_on_hse06": ["Here it lies within the conduction band."]}], "u_by_charge_in_hse06_ev": {"0": -0.73}, "gained_by_the_glass_itself_in_r2scan_ev": 0.07, "states_in_hse06": [{"charge": "+1", "unpaired_electrons": 0, "lowest_of_the_charges_tried_at_fermi_levels": "below 3.28 eV", "formation_energy_in_hse06_ev": 0.4, "formation_energy_in_r2scan_ev": 1.07, "correction_included_in_hse06_ev": 0.18, "bonds_of_the_added_Cl": "Si at 2.08, Hf at 2.70 Å", "unpaired_electrons_tried_in_either_method": [0], "starts": {"HSE06": 2, "r²SCAN": 10}, "largest_force_ev_per_angstrom": 0.041, "relaxed_positions_of_atoms_that_moved_over_0.15_angstrom": {"Hf1": [6.15, 1.52, 8.79], "Hf2": [8.19, 10.44, 3.04], "Hf4": [5.15, 10.45, 1.2], "Hf6": [10.59, 0.83, 1.91], "Hf7": [9.65, 2.18, 5.11], "Hf9": [10.37, 4.78, 10.91], "Hf10": [8.9, 4.19, 2.79], "Hf13": [1.21, 7.15, 8.88], "Hf15": [4.1, 0.7, 5.85], "Hf16": [7.74, 7.32, 1.71], "Hf18": [6.79, 9.26, 6.42], "Hf19": [0.76, 0.62, 7.17], "N22": [9.42, 8.58, 0.44], "N26": [2.58, 8.59, 8.13], "N27": [10.36, 4.75, 8.88], "N28": [2.76, 1.89, 7.01], "N29": [10.27, 10.17, 2.51], "N30": [-0.05, 7.02, 10.65], "N31": [4.41, 11.42, 8.31], "N32": [3.77, 11.57, 4.24], "N34": [3.01, 11.19, 1.56], "N36": [7.02, 9.42, 1.51], "N37": [0.54, 6.47, 7.07], "N39": [8.05, 5.93, 3.45], "N40": [8.18, 1.2, 8.96], "O42": [8.53, 8.39, 3.31], "O43": [5.68, 3.77, 3.48], "O44": [9.82, 11.67, 6.83], "O45": [4.76, 9.95, 5.97], "O46": [5.11, 7.47, 10.25], "O49": [2.45, 5.91, 9.59], "O51": [7.15, -0.17, 6.81], "O52": [7.57, 3.0, 1.72], "O53": [4.08, 6.26, 4.9], "O54": [8.36, 2.04, 6.68], "O55": [6.53, 10.35, 4.33], "O56": [1.43, 4.08, 7.32], "O58": [9.03, 10.38, 8.79], "O59": [10.02, 7.06, 4.98], "O60": [10.9, 1.89, 8.43], "O62": [9.79, 7.93, 8.63], "O64": [1.44, 6.24, 4.44], "O65": [1.26, 8.56, 5.57], "O67": [5.6, 1.98, 5.55], "O68": [1.61, 3.23, 10.19], "O69": [11.28, 9.7, 7.6], "O70": [7.78, 7.37, 10.25], "O71": [0.66, 2.06, 5.73], "O73": [10.63, 2.93, 1.49], "O74": [3.39, 2.44, 2.17], "O76": [8.83, 9.16, 6.45], "O78": [6.06, 11.13, 10.36], "O79": [8.97, 5.81, 11.99], "O80": [7.94, 3.11, 4.37], "O82": [9.91, 3.96, 6.52], "O83": [5.84, 6.56, 2.12], "O84": [4.16, 2.19, 9.4], "O86": [5.61, 0.74, 1.76], "O87": [3.12, 5.16, 2.71], "O89": [2.13, 10.85, 6.55], "Si90": [8.5, 0.49, 7.39], "Si91": [9.47, 7.74, 10.23], "Si92": [3.33, 1.19, 8.46], "Si93": [4.89, 10.32, 4.37], "Si94": [0.0, 4.9, 7.44], "Si95": [0.55, 7.08, 5.5], "Si96": [1.72, 9.33, 6.89], "Si98": [1.9, 3.11, 6.14], "Si100": [2.86, 5.43, 4.31], "Si103": [9.68, 9.29, 7.76], "Si104": [6.41, 7.31, 9.23], "Si109": [6.37, 3.26, 4.91], "Cl110": [4.23, 8.8, 3.13]}}, {"charge": "0", "unpaired_electrons": 1, "carriers": "on or beside the defect", "formation_energy_in_hse06_ev": 4.05, "formation_energy_in_r2scan_ev": 3.94, "bonds_of_the_added_Cl": "Si at 2.28, Hf at 2.75 Å", "shortest_new_or_shortened_unbridged_contacts_between_the_films_cations": ["Hf4–Si93 at 2.80 Å"], "atoms_with_most_spin": [{"atom": "Si93", "spin": 0.33, "from_the_added_atom_angstrom": 2.3, "bonds": "O at 1.71, O at 1.71, N at 1.74, Cl at 2.28, Hf at 2.80 Å"}, {"atom": "Hf4", "spin": 0.22, "from_the_added_atom_angstrom": 2.7, "bonds": "O at 1.96, O at 2.11, N at 2.22, O at 2.24, N at 2.28, Cl at 2.75, Si at 2.80 Å"}, {"atom": "Cl110", "spin": 0.14}], "other_minima": [{"uncorrected_energy_over_this_in_hse06_ev": 0.06, "unpaired_electrons": 1}], "unpaired_electrons_tried_in_either_method": [1], "starts": {"HSE06": 2, "r²SCAN": 23}, "largest_force_ev_per_angstrom": 0.027, "relaxed_positions_of_atoms_that_moved_over_0.15_angstrom": {"Hf1": [6.15, 1.46, 8.81], "Hf2": [8.23, 10.41, 3.07], "Hf6": [10.6, 0.83, 1.89], "Hf7": [9.65, 2.18, 5.12], "Hf9": [10.34, 4.77, 10.91], "Hf10": [8.88, 4.2, 2.81], "Hf13": [1.21, 7.16, 8.89], "Hf15": [4.15, 0.62, 5.8], "Hf16": [7.76, 7.34, 1.75], "Hf18": [6.75, 9.3, 6.4], "Hf19": [0.77, 0.6, 7.15], "N22": [9.42, 8.58, 0.45], "N24": [2.42, 3.8, 4.7], "N26": [2.59, 8.58, 8.14], "N27": [10.36, 4.71, 8.89], "N28": [2.78, 1.85, 6.96], "N29": [10.31, 10.17, 2.5], "N30": [-0.09, 7.01, 10.64], "N32": [3.77, 11.61, 4.22], "N36": [7.05, 9.4, 1.57], "N37": [0.54, 6.44, 7.1], "N39": [8.05, 5.93, 3.49], "N40": [8.2, 1.19, 8.99], "O42": [8.59, 8.38, 3.34], "O43": [5.67, 3.8, 3.5], "O44": [9.82, 11.65, 6.84], "O45": [4.8, 9.95, 5.79], "O46": [5.11, 7.49, 10.26], "O51": [7.12, -0.16, 6.89], "O52": [7.55, 3.02, 1.72], "O54": [8.37, 2.02, 6.69], "O55": [6.67, 10.43, 4.41], "O56": [1.44, 4.04, 7.3], "O58": [9.03, 10.37, 8.8], "O59": [10.01, 7.04, 5.04], "O62": [9.75, 7.93, 8.62], "O64": [1.42, 6.22, 4.47], "O65": [1.25, 8.53, 5.59], "O67": [5.6, 1.98, 5.55], "O68": [1.64, 3.2, 10.18], "O69": [11.28, 9.68, 7.6], "O70": [7.77, 7.38, 10.25], "O71": [0.66, 2.03, 5.71], "O73": [10.63, 2.94, 1.5], "O74": [3.34, 2.5, 2.14], "O76": [8.81, 9.18, 6.44], "O79": [8.96, 5.81, 12.01], "O80": [7.93, 3.08, 4.37], "O82": [9.92, 3.94, 6.53], "O83": [5.88, 6.55, 2.14], "O86": [5.55, 0.86, 1.71], "O88": [2.5, 7.05, 0.71], "O89": [2.14, 10.82, 6.54], "Si90": [8.51, 0.47, 7.42], "Si91": [9.45, 7.75, 10.22], "Si92": [3.34, 1.16, 8.42], "Si93": [4.98, 10.38, 4.15], "Si94": [0.02, 4.86, 7.46], "Si96": [1.73, 9.3, 6.9], "Si98": [1.91, 3.07, 6.12], "Si103": [9.67, 9.3, 7.75], "Si104": [6.4, 7.32, 9.23], "Si109": [6.37, 3.26, 4.92], "Cl110": [3.99, 8.62, 3.1]}}, {"charge": "−1", "unpaired_electrons": 0, "carriers": "on or beside the defect", "lowest_of_the_charges_tried_at_fermi_levels": "above 3.28 eV", "formation_energy_in_hse06_ev": 6.97, "formation_energy_in_r2scan_ev": 6.24, "correction_included_in_hse06_ev": -0.02, "bonds_of_the_added_Cl": "Si at 2.12, Hf at 3.11 Å", "shortest_new_or_shortened_unbridged_contacts_between_the_films_cations": ["Hf4–Si93 at 2.53 Å"], "other_minima": [{"uncorrected_energy_over_this_in_hse06_ev": -0.34, "unpaired_electrons": 0, "carriers": "some trapped elsewhere in the film"}, {"uncorrected_energy_over_this_in_hse06_ev": 0.16, "unpaired_electrons": 0}], "unpaired_electrons_tried_in_either_method": [0, 2], "starts": {"HSE06": 3, "r²SCAN": 33}, "largest_force_ev_per_angstrom": 0.046, "relaxed_positions_of_atoms_that_moved_over_0.15_angstrom": {"Hf2": [8.08, 10.53, 3.14], "Hf4": [5.08, 10.77, 1.18], "Hf5": [4.47, 9.43, 8.97], "Hf6": [10.51, 0.85, 1.83], "Hf15": [4.33, 0.55, 5.81], "Hf18": [6.73, 9.11, 6.43], "N24": [2.34, 3.72, 4.7], "N26": [2.76, 8.59, 8.24], "N28": [3.01, 1.87, 6.85], "N29": [10.1, 10.2, 2.31], "N31": [4.52, 11.5, 8.39], "N32": [3.68, 11.44, 4.27], "N37": [0.52, 6.44, 7.05], "N39": [8.25, 6.02, 3.32], "O42": [8.47, 8.56, 3.46], "O45": [4.34, 9.64, 6.45], "O51": [7.09, -0.27, 6.7], "O53": [4.14, 5.92, 5.17], "O55": [6.31, 10.27, 4.51], "O56": [1.47, 3.96, 7.29], "O59": [10.18, 7.28, 4.92], "O64": [1.52, 6.22, 4.49], "O65": [1.63, 8.47, 5.71], "O67": [5.72, 1.93, 5.36], "O69": [11.1, 9.4, 8.04], "O76": [8.72, 8.97, 6.67], "O78": [6.18, 11.06, 10.35], "O80": [8.05, 3.14, 4.26], "O86": [5.6, 1.02, 1.83], "Si92": [3.35, 1.23, 8.38], "Si93": [4.85, 10.27, 3.66], "Si94": [0.06, 4.84, 7.38], "Si95": [0.69, 7.14, 5.53], "Si96": [2.7, 9.23, 6.68], "Si100": [2.89, 5.32, 4.4], "Si108": [8.61, 7.25, 4.47], "Si109": [6.5, 3.26, 4.88], "Cl110": [4.0, 8.35, 3.86]}}]}